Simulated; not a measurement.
{"formula": "BiInS2", "space_group": "P2_1/m", "property": "refractive index and optical absorption", "method": {"name": "r²SCAN+rVV10 by independent particles, moved to HSE06's gap, without excitons, local fields, phonons or spin–orbit coupling", "program": "dft", "known_error": "In our tests on 54 crystals with direct gaps over 1.2 eV, it missed the refractive index measured below the gap by 3% on average, while Abbe numbers were about a quarter too high, and absorption near the edge was often only half the measured."}, "notes": ["Local fields would lower the index and the absorption most for light polarised perpendicular to its layers. In our tests on four layered semiconductors, that index less the one within the layers was 0.2 to 0.6 too high, so a large birefringence may be half the real one, and a small one many times too small or of the wrong sign. If p, d or f levels of Bi form a band edge, spin–orbit coupling mixes them, which can shrink the spread between polarisations.", "The onsets share the error of HSE06's gap. In our tests on 56 compounds of Tl, Pb or Bi, HSE06 without spin–orbit coupling missed the measured gap by 0.5 eV on average, and was usually too wide.", "Coordinates of k are in the reciprocal axes of the conventional cell.", "The remaining notes are on the crystal's structure and ground state.", "The ground state's two gaps alone don't show whether spin–orbit coupling has inverted the bands.", "Without spin–orbit coupling, the gap in r²SCAN+rVV10 of a compound of Pb, Bi or Po can be far wider than the real one, as it is in PbTe and Bi₂Te₃.", "With spin–orbit coupling a gap in r²SCAN+rVV10 is usually too narrow, unless the bands are inverted, so it needn't be nearer the real one than the gap without."], "caution": "Some of these results are doubtful; see the notes after them.", "structure": {"cell": {"a": 6.409, "b": 3.901, "c": 9.163, "beta": 105.32}, "sites": [["Bi", "2e", 0.0618, 0.25, 0.319], ["In", "2e", 0.4239, 0.25, 0.1584], ["S", "2e", 0.3115, 0.25, 0.8532], ["S", "2e", 0.7369, 0.25, 0.5106]], "relaxed_in": "r²SCAN+rVV10", "starting_structure": "a calculated one from the Alexandria database"}, "values": {"refractive_index_at_long_wavelengths": 3.47, "electronic_permittivity": 12.1, "refractive_index_at_589_nm": 3.73, "refractive_index_at_589_nm_by_polarisation": {"at 14° from c": 3.7, "at 29° from a": 3.8, "along b": 3.79}, "birefringence_at_long_wavelengths": 1.029, "birefringence_at_589_nm": 0.099, "abbe_number": null, "onset_of_direct_absorption_at_1_per_μm_eV": 0.91, "onset_above_band_gap_eV": 0.08, "onset_of_direct_absorption_at_10_per_μm_eV": 1.67, "direct_absorption_at_589_nm_per_μm": 21, "efficiency_of_an_ideal_solar_cell_0.5_μm_thick_by_direct_absorption_percent": 25.3}, "ground_state": {"method": "r²SCAN+rVV10", "program": "dft", "energy_above_hull_meV_per_atom": 158, "magnetic_order": "none"}, "notes_on_the_results": {"notes": ["Every transition is moved up by 0.19 eV, which makes the least direct gap 0.90 eV, as in HSE06. The band gap in HSE06 is 0.83 eV, and without phonons nothing is absorbed between the two.", "The transition across r²SCAN+rVV10's least direct gap, at a point near k = (0.05, 0, −0.48), is allowed: its Kane energy 2|p|²/m is 1.49 eV, as a mean over polarisations.", "Some polarisation reaches 1 per μm at 0.90 eV, and at 1.69 eV all of them do, a spread of 0.80 eV. The first polarisation lies at 37° from a and the last along b, 90° apart.", "Up to 8 eV, the mean ε₂, smoothed, has a peak of 14 at 3.0 eV.", "Light of 589 nm lies above the direct gap, so the index there is the real part of a complex one, which we haven't tested and which can change fast with the wavelength. The mean index doesn't rise from 656 nm to 486, where it is 3.85 and 3.84, so it has no Abbe number.", "Sunlight (AM1.5G) offers 52.9 mA/cm² above the band gap of 0.83 eV, of which a film 500 nm thick on a mirror, with no reflection at its front, absorbs 50.6 by direct transitions. With only the radiative loss of a perfect absorber with that gap, a film's efficiency would be 25.3%.", "Spin–orbit coupling, which is left out, narrows the least direct gap by 0.20 eV, and may move the onsets by as much.", "Spin–orbit coupling may invert these bands, which would make this spectrum's edge false.", "The remaining notes are on the crystal's structure and ground state.", "Another structure of this formula, one from Alexandria in space group P2_1/m too but with its atoms arranged differently, lies 129 meV per atom below the crystal."]}, "run_times": {"this_property": ["HSE06 single point with band energies (8 atoms, 72 k-points, bands at 6 k-points): 24 s on 16 vCPUs (AMD EPYC).", "r²SCAN+rVV10 single point with independent-particle optics, 2 runs (8 atoms, 144 k-points): 23 s (1 k-point for the optics, 13 empty bands) and 6.5 min (40 empty bands) on 4 vCPUs (AMD EPYC).", "Together these used 34 vCPU-minutes."]}}